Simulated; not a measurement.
{"formula": "Cd4OS3", "space_group": "Pmn2_1", "property": "point defect", "of": {"defect": "In on Cd's site", "site": ["Cd", "2a", 0, 0.8214, 0.4485]}, "method": {"name": "HSE06 supercell at one k-point, with the atoms held where r²SCAN left them after a search in PBEsol, and corrected for its size", "program": "VASP 6.6.1, with our DFT code for the band gap and the permittivities, and pydefect 0.10.1 for the correction"}, "notes": ["Only the nearest neighbours are listed, so longer bonds may be left out.", "A shallow level's depth isn't the hybrid's own, since the model takes its mass and permittivity from the study in r²SCAN.", "The remaining notes are on the crystal's structure and ground state.", "The gap of an oxide of Zn, Cd, In or tetravalent Sn in r²SCAN is often half the real one."], "values": {"host_band_gap_eV": 1.77, "stable_charges": [1, 0], "transition_levels": [{"charges": "+1/0", "above_valence_band_eV": 1.75, "below_conduction_band_eV": 0.02, "kind": "shallow donor"}]}, "structure": {"cell": {"a": 8.03, "b": 6.96, "c": 6.507}, "sites": [["Cd", "2a", 0, 0.1262, 0], ["Cd", "2a", 0, 0.8214, 0.4485], ["Cd", "4b", 0.2285, 0.6793, 0.0023], ["O", "2a", 0, 0.8263, 0.1096], ["S", "2a", 0, 0.1543, 0.6091], ["S", "4b", 0.2465, 0.3294, 0.1117]], "relaxed_in": "r²SCAN", "starting_structure": "a calculated one from the Alexandria database"}, "ground_state": {"method": "r²SCAN", "program": "our DFT code", "energy_above_hull_meV_per_atom": 37, "magnetic_order": "none"}, "notes_on_the_results": {"notes": ["Charges from +1 to −1 were calculated, in a supercell of 48 atoms whose images lie 9.5 Å apart. There, at one mean-value k-point, away from Γ, VASP relaxed 13 defect structures with PBEsol, and then, with r²SCAN, the best at each charge that the defect held. A relaxation stops, often at its first step in the second functional, once it is predicted to gain under 4 meV more in the first or 8 meV in the second, and that gain is counted. One that runs out of steps may have up to 50 meV left. The size correction (after Kumagai and Oba) uses a static permittivity of 9.5 to 10.3 by axis. Of three sites it is on the one that is lowest at a charge of +1, by 0.04 and 0.07 eV in PBEsol. Its other charges were started only there, and on another site its levels may differ.", "VASP then ran HSE06 on two of the defect's structures and on the perfect cell, with the atoms held. Those are the states that were stable in r²SCAN or might become so, and the hybrid hasn't tested any other charge. The valence-band top is the perfect cell's highest level, moved by r²SCAN's step from its k-point to the true top, and the gap of 1.8 eV is HSE06's by our DFT code.", "As the Fermi level rises through the gap, the defect's charge goes from +1 to 0. (+1/0) is shallow: no deeper state of its electron was found, and a hydrogen-like model with a calculated band mass of 0.15 free-electron masses binds it by roughly 0.022 eV. No negative state was found to be stable in the gap.", "Counting from the valence-band top, the study from r²SCAN's energies, in the same gap, has (+1/0) shallow, about 0.022 eV from the conduction-band bottom by a hydrogen-like model.", "At a charge of +1, it has 1 O at 2.10 Å and 3 S at 2.47 Å, where Cd had 1 O at 2.21 Å and 3 S at 2.53 Å.", "At a charge of −1 the extra electrons spread widely from each of the search's usual starting structures that settled in PBEsol, whose conduction band lies too low. So four distorted starting structures were relaxed again at a k-point where that band lies 0.61 eV higher. The lowest structure that kept those electrons localised was relaxed in r²SCAN at the usual k-point, and kept them there too."], "on_the_method": {"known_error": "Twenty donors' levels were 0.13 eV from measured ones on average, but the eight deeper than 0.1 eV were 0.3 off and the worst 1.2."}}, "run_times": {"this_property": ["Our DFT code, r²SCAN single point (16 atoms, 36 k-points): 18 s on 4 vCPUs (AMD EPYC).", "Our DFT code, HSE06 single point (16 atoms, 54 k-points): 3.5 min on 16 vCPUs (AMD EPYC).", "Our DFT code, r²SCAN single point with band energies (16 atoms, 54 k-points, bands at 4 k-points): 21 s on 4 vCPUs (AMD EPYC).", "Our DFT code, r²SCAN DFPT Γ-point phonons, permittivity and Born charges with their ground state (16 atoms, 72 k-points, 336-point k-mesh for the density and further k-points of its own for the field's response): 6.7 min on 16 vCPUs (AMD EPYC).", "pydefect, finite-size charge corrections, 18 runs: 2 to 4 s each on 4 vCPUs, summing to 43 s.", "Its runs, timed or not, include those on the perfect crystal, and the semilocal search for the defect's structures."]}}